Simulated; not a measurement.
{"formula": "NbSeS", "space_group": "P-3m1", "property": "plasma frequency and Fermi velocity", "method": {"name": "r²SCAN+rVV10", "program": "The DFT code and BoltzTraP2 26.3.1", "known_error": "In our tests on 28 metals, its plasma frequencies missed the measured ones by 13% in the median and were mostly too high, most of all in the magnets Fe and FeSn, at 1.7 and 2.6 times the measured."}, "notes": ["BoltzTraP2 interpolated the bands from 182 irreducible k-points. The sums over the Fermi surface are at 300 K, without spin–orbit coupling. The plasma frequency is Drude's, unscreened. All electrons are taken to have one mean free path λ, which isn't calculated. Correlations that make electrons heavier are left out.", "These are the figures of the magnetic order that is given, and can change much with that order.", "The remaining notes are on the crystal's structure and ground state.", "r²SCAN+rVV10 can give a metal moments that are too large, or that the real one lacks, and can choose the wrong order."], "caution": "The crystal's structure or ground state is in some doubt; see the notes after the results.", "structure": {"cell": {"a": 3.409, "c": 12.511}, "sites": [["Nb", "2c", 0, 0, 0.2354], ["Se", "2d", "1/3", "2/3", 0.3727], ["S", "2d", "1/3", "2/3", 0.1153]], "relaxed_in": "r²SCAN+rVV10", "starting_structure": "a calculated one from the Materials Project"}, "values": {"plasma_frequency_eV": 1.63, "rms_fermi_velocity_1e5_m_per_s": 2.36, "resistivity_times_mean_free_path_1e-16_ohm_m2": 52.0, "lowest_plasma_frequency_eV": 1.19, "highest_plasma_frequency_eV": 1.81, "resistivity_times_mean_free_path_along_best_axis_1e-16_ohm_m2": 42.5, "resistivity_times_mean_free_path_along_worst_axis_1e-16_ohm_m2": 93.9, "spin_polarisation_of_current_percent": 26}, "ground_state": {"method": "r²SCAN+rVV10", "program": "dft", "energy_above_hull_meV_per_atom": 11, "magnetic_order": "ferromagnetic", "kind_of_order_is_decided_in_this_method": false}, "notes_on_the_results": {"notes": ["The plasma frequency is 1.81 eV in the ab plane and 1.19 along c, with a root mean square of 1.63.", "The resistivity times λ is 42.5 × 10⁻¹⁶ Ω m² in the ab plane and 93.9 along c, with a harmonic mean of 52.0.", "The mean plasma frequency is 1.29 eV for the majority spin and 0.99 eV for the minority spin, which add in squares. In these sums the two spins have 0.06 and 0.32 states per eV and atom, with root-mean-square velocities of 4.65 and 1.57 × 10⁵ m/s. With one relaxation time, the current's spin polarisation is 26%, in favour of the majority spin.", "The remaining notes are on the crystal's structure and ground state.", "The magnetic order is undecided, since the lowest states are too close to rank with confidence."]}, "run_times": {"this_property": ["r²SCAN+rVV10 single point with band energies, 3 runs (6 atoms, 1,024 k-points, spin-polarised): from 8 s (bands at 88 k-points) to 13 s (bands at 182 k-points) on 16 vCPUs (AMD EPYC), summing to 32 s.", "BoltzTraP2, band interpolation and Boltzmann transport, 2 runs (6 atoms, 6 bands): 4 s (88 irreducible k-points) and 5 s (182 irreducible k-points) on 4 vCPUs (AMD EPYC).", "Together these used 9.1 vCPU-minutes."]}}